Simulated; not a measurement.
{"formula": "LiTlCa2Cl6", "space_group": "R3", "property": "effective masses", "method": {"name": "r²SCAN+rVV10 without spin–orbit coupling or phonons, as the bare bands' conductivity masses, averaged over each edge's carriers at 300 K", "program": "The DFT code and BoltzTraP2 26.3.1"}, "notes": ["A carrier's mass is the harmonic mean over directions.", "The distance to the next band is the least at one k-point, among the states within 0.1 eV of the edge.", "Spin–orbit coupling on its heavy atoms can change the masses markedly.", "Coordinates of k are in the reciprocal axes of the conventional cell.", "The remaining notes are on the crystal's structure and ground state.", "Without spin–orbit coupling, the gap in r²SCAN+rVV10 of a halide of Tl or Pb is typically about 10% too narrow.", "With spin–orbit coupling a gap in r²SCAN+rVV10 is usually too narrow, so it needn't be nearer the real one than the gap without."], "caution": "Some of these results are doubtful; see the notes after them.", "values": {"electron_mass_mₑ": 1.1, "electron_masses_by_direction_mₑ": {"in the ab plane": 1.3, "along c": 0.83}, "electron_density_of_states_mass_mₑ": 1.1, "effective_density_of_conduction_states_at_300_K_per_cm3": 2.8e+19, "conduction_bottom_at": "zone-boundary point k = (0, 0, 1.5)", "distance_to_the_next_conduction_band_eV": 1.16, "hole_mass_mₑ": 4.0, "hole_masses_by_direction_mₑ": {"in the ab plane": 4.9, "along c": 3.0}, "hole_density_of_states_mass_mₑ": 6.9, "effective_density_of_valence_states_at_300_K_per_cm3": 4.6e+20, "valence_top_at": "near k = (0.17, 0, 1.5)", "distance_to_the_next_valence_band_eV": 0.78}, "structure": {"cell": {"a": 7.03, "c": 18.671}, "sites": [["Li", "3a", 0, 0, 0], ["Tl", "3a", 0, 0, 0.4654], ["Ca", "3a", 0, 0, 0.1939], ["Ca", "3a", 0, 0, 0.6786], ["Cl", "9b", 0.0063, 0.34, 0.2649], ["Cl", "9b", 0.0949, 0.7414, 0.7593]], "relaxed_in": "r²SCAN+rVV10", "starting_structure": "a calculated one from the Alexandria database"}, "ground_state": {"method": "r²SCAN+rVV10", "program": "dft", "energy_above_hull_meV_per_atom": 55, "magnetic_order": "none"}, "notes_on_the_results": {"on_the_method": {"known_error": "We have no test on bands as narrow as its holes', whose masses depend strongly on the functional, and whose real carriers often hop as small polarons."}}, "run_times": {"this_property": ["r²SCAN+rVV10 single point with band energies, 2 runs (10 atoms, 50 k-points): 9 s (bands at 1 k-point) and 24 s (bands at 40 k-points) on 4 vCPUs (Intel Xeon).", "r²SCAN+rVV10 single point with band energies, 4 runs (10 atoms, 50 k-points): from 9 s to 22 s (both of those: bands at 320 k-points) on 16 vCPUs, summing to 59 s.", "BoltzTraP2, band interpolation and Boltzmann transport (10 atoms, 2 bands, 359 irreducible k-points): 4 s on 4 vCPUs (Intel Xeon).", "Together these used 18 vCPU-minutes."]}}